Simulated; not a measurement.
{"step": "Me-amd* + HI* → HMe-amd* + I*", "abbreviations": {"HMe-amd": "N,N'-dimethylacetamidine, C4H10N2", "Me-amd": "N,N'-dimethylacetamidinate, C4H9N2"}, "face": "Cu(111)", "about": "Part of a network of reactions for the thermal atomic layer deposition of Cu on itself. The slab was cut from the crystal at rev-vdW-DF2's lattice (a = 3.608 Å), and is 6.2 Å thick, with its lowest 50% of atoms held. In rev-vdW-DF2's tests of this slab with Cl, CO and an adatom, a finer k-mesh than the energies' moved an energy of adsorption by up to 0.02 eV (1.4%), a wider cell (where the site was the same) by 0.03 eV (2.2%), and more held layers by 0.04 eV (3.0%), where the percentages are of those energies' mean size.", "method": "Plane-wave PAW DFT in our DFT code. rev-vdW-DF2 made the structures and vibrations, from starts that learned potentials proposed, and r²SCAN+rVV10, optB88-vdW and RPBE are single points on those structures. optB88-vdW is close kin to rev-vdW-DF2, so their agreement shows little, and RPBE has no dispersion, so it binds large fragments too weakly. A star marks what is adsorbed. Each fragment is alone in its cell on a clean face, where a film that grows is crowded and rough. Energies are electronic, with no zero-point energy unless they say so. The slab is Cu64, with its lowest 32 atoms held, in a cell of 0.90 nm² by 25 Å, with a dipole correction. Its k-mesh is 2×2 shifted for structures and 4×4 shifted for energies, which are extrapolated from a Gaussian smearing of 0.2 eV. Each energy had a search for lower electronic states. rev-vdW-DF2's also tested for a magnet, and the other methods have spin only where it found one. Wavenumbers are with the slab held still, so by the reduced mass the stretch of a bond to one of its atoms is too low, by up to about half where that atom is much the lighter. Reactants and products are each at their lowest found, and apart, from runs that aren't among those timed here. Atoms count as bonded within 1.22 times the sum of their covalent radii plus 0.1 Å, and hollows of different stacking aren't told apart.", "search": "The learned potential PET-MAD began 36 scans and 80 guesses with the bonds half made, and refined the lowest. DFT tried 1 of the lowest paths, and a lower one may exist. Moves between sites and conformers are taken to be faster than the step. One calculator jumped between all these structures, which is the likely cause of any warning on its trajectory's energy.", "known_errors": ["Against 15 barriers of small molecules on Ru, Rh, Ir and NiAl, derived from measurements (three are those of functionals that match molecular beams, one of them RPBE), the mean absolute error was 0.41 eV (46% of the mean size) in rev-vdW-DF2, 0.50 (55%) in r²SCAN+rVV10, 0.35 (39%) in optB88-vdW and 0.16 (18%) in RPBE. On average rev-vdW-DF2 put the 7 from the gas 0.56 eV (77%) too low, the 5 splittings on the surface 0.29 eV (31%) too low and the 3 recombinations 0.28 eV (22%) too high. In rev-vdW-DF2, 29 differences between them of over 0.2 eV (0.87 on average) were 58% off, and 86% had the right sign. So rev-vdW-DF2 missed our pass mark (0.2 eV and 25%, with differences under 50% off and 85% right in sign). RPBE met it. Trends between faces are barely tested. No measured case had a halogen, a precursor or a large ligand, or was on Mo or a silicide.", "A random 162 steps were searched again on PET-MAD alone, about three times as hard and from another seed. In rev-vdW-DF2 its top was over 0.1 eV lower (about 14% of a typical barrier) in 24, and that much higher in 11. Only 10 of the lower ones were converged saddles that lead to the products, and those were at most 0.5 eV lower.", "As a test of the program alone, VASP made r²SCAN+rVV10 single points on the same structures for 1099 steps of smaller fragments without spin. Its barriers differed from our DFT code's by a mean 0.004 eV (0.6% of their mean size), and by at most 0.03."], "outcome": "On the lowest proposed path DFT found no saddle, and its start relaxed straight to the products. The top is no stationary point: DFT relaxed it with its reacting coordinates held where PET-MAD's path was highest, and with springs on any other bond within the adsorbate that was about to part. Its distances from the slab were held too, as a first relaxation slid away from that point or was otherwise unsound.", "top_above_the_reactants_eV": {"rev-vdW-DF2": 0.0, "r²SCAN+rVV10": -0.01, "optB88-vdW": -0.02, "RPBE": 0.15, "range": "0.17 eV, of values near zero (0.02 eV without RPBE)"}, "reaction_energy_eV": {"rev-vdW-DF2": -1.62, "r²SCAN+rVV10": -1.74, "optB88-vdW": -1.59, "RPBE": -1.69, "range": "0.15 eV, 9% of their mean size (0.15 eV without RPBE)", "signs": "agree"}, "rates": {"about": "By transition-state theory, at kT/h over the highest in free energy of the top and the two sides, with no tunnelling, diffusion or count of equivalent paths. Where two fragments meet, a constant is per site, and is to be multiplied by both coverages. The adsorbate's atoms vibrate harmonically on a rigid slab, with imaginary modes and those under 50 cm⁻¹ raised to that, which understates the entropy of what is loosely bound.", "°C": [200, 300, 400], "forward": {"rev-vdW-DF2_zero_point_change_to_the_top_eV": -0.01, "rev-vdW-DF2_prefactor_over_the_top_at_300_°C_per_s": "2.5e+12", "log10_rate_constant_per_s": {"rev-vdW-DF2": [12.5, 12.5, 12.5], "r²SCAN+rVV10": [12.5, 12.5, 12.5], "optB88-vdW": [12.7, 12.7, 12.6], "RPBE": [10.8, 11.1, 11.3], "range": [1.9, 1.6, 1.3], "range_without_RPBE": [0.2, 0.2, 0.1]}}, "backward": {"rev-vdW-DF2_zero_point_change_to_the_top_eV": -0.18, "rev-vdW-DF2_prefactor_over_the_top_at_300_°C_per_s": "1.2e+13", "log10_rate_constant_per_s": {"rev-vdW-DF2": [-2.3, 0.4, 2.4], "r²SCAN+rVV10": [-3.6, -0.6, 1.5], "optB88-vdW": [-1.8, 0.9, 2.8], "RPBE": [-4.8, -1.6, 0.6], "range": [3.0, 2.5, 2.2], "range_without_RPBE": [1.8, 1.5, 1.3]}}}, "in_rev-vdW-DF2": {"apart": {"Me-amd*": "N to 1 Cu (×2)", "HI*": "I to 1 Cu", "HMe-amd*": "N to 1 Cu", "I*": "I to 3 Cu"}, "along_the_path": {"top": {"eV_against_the_top_on_the_structures_mesh": 0.0, "parting_I16–H17_Å": 1.63, "forming_N5–H17_Å": 2.7, "bonded": "N to 1 Cu (×2); I to 1 Cu"}, "after": {"eV_against_the_top_on_the_structures_mesh": -1.69, "parting_I16–H17_Å": 2.81, "forming_N5–H17_Å": 1.03, "bonded": "N to 1 Cu; I to 3 Cu"}}, "at_the_top": {"bonds_to_the_slab_Å": {"N5–Cu(s)": [1.96], "N11–Cu(s)": [1.95], "I16–Cu(s)": [2.89]}, "own_bonds_Å": {"C1–N5": 1.46, "N5–C6": 1.34, "C6–C7": 1.51, "C6–N11": 1.33, "N11–C12": 1.46, "I16–H17": 1.63}, "bader_charge_e": -0.42, "bader_charges_e": {"C1": 0.33, "N5": -1.11, "C6": 1.02, "C7": 0.01, "N11": -1.12, "C12": 0.34, "I16": 0.1}, "work_function_eV": {"clean": 5.02, "with_it": 3.63}, "d_band_centre_of_the_bonded_atoms_when_clean_eV": -2.44, "largest_move_of_a_slab_atom_Å": 0.14, "wavenumbers_cm-1": "263i 40i 13 30 36 47 72 85 101 124 170 184 209 223 243 259 352 420 526 551 612 813 962 1003 1028 1066 1083 1099 1125 1149 1349 1366 1376 1404 1408 1421 1426 1431 1439 1458 1492 2158 2859 2870 2911 2920 2937 2939 2945 3016 3055", "structure_Å": "C1 0.00 0.00 2.83; H2 -0.32 -1.04 3.03; H3 0.05 0.54 3.79; H4 -0.80 0.47 2.23; N5 1.25 0.07 2.08; C6 2.40 -0.15 2.73; C7 2.38 -0.53 4.19; H8 1.52 -1.16 4.41; H9 3.29 -1.07 4.48; H10 2.31 0.36 4.83; N11 3.56 -0.06 2.08; C12 4.81 -0.18 2.81; H13 4.81 0.40 3.75; H14 5.06 -1.24 3.06; H15 5.64 0.20 2.19; I16 1.22 4.10 2.90; H17 1.84 2.59 2.84; Cu(s) 1.12 0.15 0.13; Cu(s) 3.71 0.15 0.14; Cu(s) 1.14 4.56 0.05"}}, "run_times": ["a search for a fragment's poses with the learned potential PET-MAD (79 atoms): 983 s on 16 vCPUs (Intel Xeon).", "a search for a step's saddles with the learned potential PET-MAD (81 atoms): 2,375 s on 16 vCPUs (Intel Xeon).", "rev-vdW-DF2 search for a saddle and its ends in our DFT code, with the learned potential PET-MAD choosing the steps (81 atoms): 581 s on 16 vCPUs (Intel Xeon).", "rev-vdW-DF2 relaxation of a slab in our DFT code (64 atoms): 33 s on 16 vCPUs (AMD EPYC).", "rev-vdW-DF2 single point on a slab in our DFT code, with a search for lower electronic states, 3 runs (64 to 81 atoms): 22 to 1,371 s each on 16 vCPUs (AMD EPYC, Intel Xeon).", "r²SCAN+rVV10 single point on a slab in our DFT code, with a search for lower electronic states, 2 runs (64 to 81 atoms): 210 to 305 s each on 16 vCPUs (AMD EPYC, Intel Xeon).", "optB88-vdW single point on a slab in our DFT code, with a search for lower electronic states, 2 runs (64 to 81 atoms): 73 to 109 s each on 16 vCPUs (Intel Xeon).", "RPBE single point on a slab in our DFT code, with a search for lower electronic states, 2 runs (64 to 81 atoms): 50 to 86 s each on 16 vCPUs (AMD EPYC, Intel Xeon).", "rev-vdW-DF2 relaxation of a held top in our DFT code, with the learned potential PET-MAD choosing the steps (81 atoms): 259 s on 16 vCPUs (Intel Xeon).", "rev-vdW-DF2 force constants of an adsorbate by finite differences in our DFT code, 3 runs (81 atoms): 498 to 798 s each on 16 vCPUs (AMD EPYC, Intel Xeon)."]}